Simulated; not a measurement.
{"formula": "Sc2MgAg2Au2In", "space_group": "P-4m2", "property": "electric field gradients and quadrupole couplings", "method": {"name": "r²SCAN", "program": "dft", "known_error": "These runs use's own PAW data, which differ from the ground state's."}, "notes": ["The gradients are for atoms at rest. Vzz is the tensor's principal value of largest size. A coupling is the size of eQVzz/h, for the isotope's tabulated quadrupole moment Q (Stone, IAEA, INDC(NDS)-0833, 2021). A site's number counts its element's sites in the structure's order.", "Spin–orbit coupling is left out, which can move the gradients at and beside Au and In. In our tests it moved some heavy elements' by next to nothing, and Bi's in Bi₂Se₃ by over half."], "caution": "Some of these results are doubtful; see the notes after them.", "values": {"sites": {"Sc1": {"Vzz_1e21_V_per_m2": 1.41, "asymmetry": 0.0, "isotope": "45Sc", "quadrupole_coupling_size_MHz": 7.49, "highest_NQR_line_MHz": 1.6}, "Sc2": {"Vzz_1e21_V_per_m2": -0.93, "asymmetry": 0.0, "isotope": "45Sc", "quadrupole_coupling_size_MHz": 4.93, "highest_NQR_line_MHz": 1.06}, "Mg": {"Vzz_1e21_V_per_m2": -0.06, "asymmetry": 0.0, "isotope": "25Mg", "quadrupole_coupling_size_MHz": 0.288, "highest_NQR_line_MHz": 0.086}, "Ag": {"Vzz_1e21_V_per_m2": 1.07, "asymmetry": 0.63}, "Au": {"Vzz_1e21_V_per_m2": 1.75, "asymmetry": 0.54, "Vzz_axis": "at right angles to c", "isotope": "197Au", "quadrupole_coupling_size_MHz": 23.1, "highest_NQR_line_MHz": 12.1}, "In": {"Vzz_1e21_V_per_m2": 2.07, "asymmetry": 0.0, "isotope": "115In", "quadrupole_coupling_size_MHz": 38.7, "highest_NQR_line_MHz": 6.45}}}, "structure": {"cell": {"a": 4.71, "c": 6.775}, "sites": [["Sc", "1a", 0, 0, 0], ["Sc", "1c", 0.5, 0.5, 0.5], ["Mg", "1b", 0.5, 0.5, 0], ["Ag", "2g", 0, 0.5, 0.2439], ["Au", "2g", 0, 0.5, 0.7641], ["In", "1d", 0, 0, 0.5]], "relaxed_in": "r²SCAN", "starting_structure": "a calculated one from the Open Quantum Materials Database"}, "ground_state": {"method": "r²SCAN", "program": "dft", "energy_above_hull_meV_per_atom": 35, "magnetic_order": "none"}, "notes_on_the_results": {"notes": ["At Au, a coarser mesh of k-points changes the gradient by 7%.", "By Löwdin's projections in the DFT code, Au's d orbitals hold 9.65 electrons, and dxy + dx²−y² − (dxz + dyz)/2 − dz² is +0.02, with z along the axis of Vzz. These counts move charge from anions to cations, so they compare only between sites with like neighbours, and to about 0.03 electron. A positive imbalance makes Vzz more positive, but uneven p orbitals, which aren't counted, often outweigh it.", "The gradient at Au is less sure than the known error says. Those of linear gold(I) were 11 to 38% too small, and those of square-planar gold(III) up to 1.9 mm/s off, most of all where the measured one is near zero.", "At Sc1, Sc2, Mg, Ag and In, a coarser mesh of k-points may change the gradient by up to a quarter, or by 0.04 × 10²¹ V/m² where it is small."]}, "run_times": {"this_property": ["r²SCAN single point with electric field gradients (8 atoms, 2,592 k-points): 2.2 min on 4 vCPUs (Intel Xeon).", "r²SCAN single point with electric field gradients on a coarser k-mesh as a check (8 atoms, 1,200 k-points): 68 s on 4 vCPUs (Intel Xeon).", "r²SCAN single point (8 atoms, 576 k-points): 36 s on 4 vCPUs (AMD EPYC).", "Together these used 16 vCPU-minutes."]}}